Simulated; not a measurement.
{"formula": "Y4CoAl", "space_group": "F-43m", "property": "magnetocrystalline anisotropy and orbital moments", "method": {"name": "r²SCAN with spin–orbit coupling, by second variation with a local stand-in for r²SCAN's exchange–correlation kernel in the spins' response", "program": "dft", "known_error": "We haven't tested its orbital moments against measurements."}, "notes": ["Orbital moments are means over a site's atoms, within atomic spheres, in second variation, and positive where parallel to the atom's spin.", "The finest k-mesh has 64 points, with 315 empty bands and a smearing of 0.1 eV.", "An element's sites are numbered as they come in the structure.", "The remaining notes are on the crystal's structure and ground state.", "r²SCAN puts the magnetic metals Cr, Fe and Co too low in energy beside many of their compounds, so one that has been made can seem unstable, most of all where that element is among its competing phases.", "r²SCAN can give a metal moments that are too large, or that the real one lacks, and can choose the wrong order."], "caution": "The crystal's structure or ground state is in some doubt; see the notes after the results.", "structure": {"cell": {"a": 13.371}, "sites": [["Y", "16e", 0.0999, 0.0999, 0.0999], ["Y", "24f", 0.3109, 0, 0], ["Y", "24g", 0.5585, 0.25, 0.25], ["Co", "16e", 0.8907, 0.8907, 0.8907], ["Al", "16e", 0.327, 0.327, 0.327]], "relaxed_in": "r²SCAN", "starting_structure": "a calculated one from the Open Quantum Materials Database"}, "values": {"anisotropy_constant_MJ_per_m3": null, "orbital_moments_μB": {"spins along a": {"Y1": -0.002, "Y3": -0.002, "Co": 0.03}}}, "ground_state": {"method": "r²SCAN", "program": "dft", "energy_above_hull_meV_per_atom": 16, "magnetic_order": "ferrimagnetic", "kind_of_order_is_decided_in_this_method": false}, "notes_on_the_results": {"notes": ["Spin–orbit coupling is added to the collinear state by second variation. In r²SCAN the spin moments within atomic spheres are Y1 0.07, Y2 0.07, Y3 0.06, Co −0.60 μB.", "The crystal and its order are cubic, so to second order in the coupling no direction is favoured. The fourth-order constant that is left isn't calculated. In a metal it is usually some hundredths of a MJ/m³, but can be much more where an atom has a large orbital moment.", "The remaining notes are on the crystal's structure and ground state.", "The magnetic order is undecided, since the lowest states are too close to rank with confidence."]}, "run_times": {"this_property": ["r²SCAN single point with force-theorem magnetic anisotropy (24 atoms, 4×4×4 k-mesh, spin-polarised): 3.2 min on 16 vCPUs (AMD EPYC)."]}}